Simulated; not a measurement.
{"material": "amorphous SiO₂/largely crystalline HfO₂ with an oxide layer of 50% Ac and 50% Ce, at 3.6×10¹⁴ cations/cm²", "family": "thinner and thicker dipole layers between amorphous silica and largely crystalline hafnia", "design": {"dopant": "Ce", "codopant": "Ac", "share": 50, "cations": 4}, "added_cations_1e14_per_cm2": {"Ac": 1.81, "Ce": 1.81}, "method": "Learned potentials made this structure. NEP89 quenched the two films, and PET-MAD relaxed them, and then, with every mass set to 25 u, melted the middle of the stack at 5000 K, held it at 3200 K for 4.5 ps, cooled it to 1400 K in 9 ps and then to 100 K, and relaxed it. r²SCAN at 500 eV (PAW, Γ point, dipole correction) then relaxed it for up to 12 steps, towards 0.12 eV/Å. Atoms tagged 0 stayed where the potentials put them, and those tagged 2 moved as one body. The undoped stacks' and crystalline oxides' values were calculated beforehand in the DFT code, with the same PAW files. A threshold shift is the vacuum step of a blank, which is the same stack with a layer of HfO₂, less this stack's. The blank's layer has as many cations as this one. What HSE06 adds to the blank is taken from a blank with eight. No cell was tested for whether bonds still join the silica to the hafnia.", "check_against_measurements": "At this dose the method failed its check. With La, Al and Y, mean shifts from the blank were 0.165 V off, where predicting no shift gives 0.166, though the three came out in the measured order. From the stack with no layer, which wasn't the check's zero, they were 0.05 V off. The measured values were interpolated or scaled from other doses, and the other elements and quantities are unchecked at this one. No measured shift was compared for Ac. No measured shift was compared for Ce.", "limits": "There is no silicon channel, gate metal or fixed charge, and the layer was put at the interface by hand. The potentials have no explicit long-range electrostatics. PET-MAD's energies favour large dipoles more than r²SCAN's do, so it probably exaggerates differences between layers. The slab's free faces can set its gap. The melt's height is fixed by an assumed volume for each oxide, which the added thickness mostly repeats.", "note": "This is one small glass. Its step scatters from glass to glass by 0.6 to 1.2 V, depending on the layer, so only the mean of many is a prediction. A state's shares are as the DFT code divides it among the atoms, and another division would give other shares.", "zero_of_the_shifts": "The blank only adds HfO₂ to HfO₂, which should shift nothing, yet its vacuum step lies 0.21 ± 0.05 V from that of the stack with no layer, for an unknown cause. So the zero of these shifts is unsure by about that much, and those from the blank were mostly more negative than the measured ones.", "threshold_shift_of_all_cells_V": {"mean": -0.385, "standard_error": 0.079, "cells": 124, "mean_from_the_stack_with_no_layer": -0.179}, "r2SCAN": {"vacuum_step_hafnia_less_silica_eV": -0.465, "slab_gap_eV": 1.031, "highest_filled_state_shares": {"Si": 0.0, "O": 0.95, "Hf": 0.05, "Ce": 0.0, "Ac": 0.0}, "lowest_empty_state_shares": {"Si": 0.0, "O": 0.05, "Hf": 0.0, "Ce": 0.94, "Ac": 0.0}, "threshold_shift_V": -1.122, "largest_force_left_eV_per_angstrom": 0.168, "dopants": {"Ac": {"effective_coordination_number": 5.98, "oxygen_bond_angstrom": 2.551, "share_of_its_oxygens_on_Si": 0.08, "share_of_its_oxygens_on_Hf": 1.0}, "Ce": {"effective_coordination_number": 4.89, "oxygen_bond_angstrom": 2.221, "share_of_its_oxygens_on_Si": 0.42, "share_of_its_oxygens_on_Hf": 0.83}}, "Si_O_Si_bridges": 43, "oxygens_on_one_Si": 10, "O_O_bonds": 0}, "structure_from_the_learned_potentials": {"cell_angstrom": [10.5, 10.5, 28.0], "elements": "Si Si Si Si O Si O O O O O O O O Si O Si O O O O Si Si O Si O Si Si O Si O Si O O Si O O Si Si O Si O O O Si O Si O O O O O O O O Si O O O Si O O O O O O Si O O O Si O O O O Hf Hf Hf O O Hf O Hf O Hf O O Hf O O Hf Hf O O Hf Hf O O Hf Hf O O O O Hf O O Hf O Hf O O Hf O O O O O O O Hf O O O O Hf Hf O O O O O Hf Hf O O O O O O O O Hf Hf O Ce Ac Ac O O O O Ce O O", "tags": "10110101010010101001100110010000001010010001110011011111001011010101111012222222211112211112212111111122111221212121221211121121221112221212222211111111111", "positions_angstrom": [[2.789, 10.399, 11.72], [0.029, 0.477, 6.182], [7.639, 1.564, 13.126], [2.521, 2.228, 9.84], [0.359, 4.674, 5.543], [9.417, 9.719, 13.687], [9.82, 3.483, 7.565], [6.174, 10.228, 16.85], [0.684, 6.24, 7.753], [9.65, 9.144, 12.16], [0.181, 1.954, 5.531], [3.672, 9.9, 7.834], [10.22, 7.722, 9.994], [10.15, 7.222, 5.554], [5.208, 3.482, 9.315], [7.643, 7.976, 5.632], [10.271, 6.29, 9.154], [6.54, 6.491, 7.43], [8.519, 3.264, 5.262], [3.939, 10.007, 10.571], [5.274, 4.848, 13.472], [5.299, 6.483, 8.442], [2.772, 0.63, 7.233], [4.013, 2.868, 10.314], [7.729, 1.615, 9.955], [7.267, 3.893, 7.484], [9.726, 9.904, 8.703], [3.204, 6.83, 11.349], [4.418, 3.445, 7.933], [9.18, 8.419, 6.058], [9.658, 9.838, 5.383], [4.358, 3.107, 6.363], [4.987, 6.878, 5.351], [2.139, 1.494, 8.461], [1.448, 4.516, 10.971], [1.559, 10.446, 6.39], [4.7, 6.976, 11.988], [0.732, 6.16, 6.122], [6.57, 6.749, 5.842], [5.235, 8.02, 9.03], [3.713, 6.039, 6.014], [9.44, 8.628, 7.677], [3.912, 6.239, 7.618], [6.272, 2.241, 9.418], [3.916, 8.964, 9.292], [6.662, 7.174, 13.98], [8.556, 4.02, 8.439], [9.779, 0.637, 7.627], [3.107, 0.194, 13.278], [1.351, 3.793, 12.4], [2.232, 6.563, 5.621], [1.51, 3.444, 9.772], [5.524, 5.124, 9.456], [1.651, 9.261, 11.706], [8.593, 2.989, 9.686], [0.245, 8.919, 11.004], [7.074, 5.351, 5.191], [8.817, 5.601, 8.762], [7.565, 1.45, 11.532], [9.993, 3.36, 5.954], [0.287, 5.463, 10.447], [2.24, 1.335, 11.165], [3.708, 4.437, 5.666], [0.364, 10.029, 9.794], [3.584, 1.677, 6.274], [9.524, 10.388, 17.158], [7.146, 3.866, 5.86], [2.946, 5.254, 10.941], [2.968, 7.747, 9.978], [8.322, 0.157, 9.443], [5.278, 6.517, 13.493], [5.812, 2.971, 5.629], [2.355, 5.67, 16.752], [0.691, 6.64, 22.756], [7.695, 6.64, 22.749], [4.194, 0.021, 21.278], [5.943, 2.686, 22.379], [7.694, 0.023, 21.28], [5.944, 4.156, 20.986], [9.446, 6.685, 20.793], [9.443, 2.685, 22.385], [6.743, 7.363, 16.706], [7.725, 9.234, 17.599], [7.729, 0.415, 19.046], [1.986, 6.586, 14.447], [5.945, 6.684, 20.793], [9.444, 4.157, 20.995], [3.03, 3.817, 16.261], [9.218, 8.511, 14.741], [7.338, 2.577, 16.524], [8.24, 6.816, 15.387], [7.694, 5.271, 21.276], [7.69, 3.833, 22.806], [7.877, 4.952, 14.612], [0.694, 5.273, 21.281], [6.54, 3.572, 15.074], [2.236, 0.125, 16.664], [9.362, 5.292, 16.5], [2.529, 0.934, 18.597], [1.874, 0.95, 14.88], [1.117, 2.67, 15.64], [3.5, 2.261, 14.815], [2.44, 1.437, 20.796], [2.443, 9.409, 20.995], [9.484, 1.278, 18.65], [0.199, 0.097, 14.212], [1.75, 8.324, 15.385], [0.692, 0.023, 21.282], [5.946, 1.433, 20.796], [5.986, 6.711, 18.671], [2.44, 6.688, 20.798], [8.056, 0.098, 13.685], [4.194, 5.272, 21.277], [8.761, 2.614, 13.66], [4.195, 6.638, 22.751], [0.798, 5.461, 19.136], [9.443, 9.408, 20.99], [4.194, 3.831, 22.804], [4.27, 5.449, 19.176], [5.944, 9.406, 20.989], [0.384, 8.859, 16.766], [5.019, 3.997, 16.337], [7.537, 5.307, 19.052], [0.693, 1.391, 22.756], [2.693, 4.66, 14.395], [9.459, 5.106, 18.406], [2.444, 2.685, 22.382], [9.271, 7.756, 17.16], [7.692, 9.082, 22.806], [0.69, 9.083, 22.807], [2.108, 6.987, 12.524], [4.259, 7.678, 18.032], [2.542, 6.54, 18.6], [2.442, 7.936, 22.383], [4.194, 9.08, 22.805], [0.694, 3.833, 22.809], [0.04, 6.021, 14.319], [7.694, 1.39, 22.755], [4.204, 0.175, 19.087], [4.193, 1.389, 22.751], [2.444, 4.158, 20.992], [9.443, 1.436, 20.799], [5.944, 7.934, 22.379], [9.443, 7.934, 22.379], [6.207, 2.145, 13.662], [10.062, 4.012, 14.599], [5.848, 2.003, 18.203], [4.405, 8.872, 16.09], [4.103, 7.036, 14.524], [7.142, 8.238, 19.123], [3.195, 2.624, 17.927], [1.485, 8.21, 18.209], [3.672, 3.37, 12.951], [9.622, 3.159, 18.304], [0.685, 0.38, 19.17]]}, "structure_after_r2SCAN": {"cell_angstrom": [10.5, 10.5, 28.0], "elements": "Si Si Si Si O Si O O O O O O O O Si O Si O O O O Si Si O Si O Si Si O Si O Si O O Si O O Si Si O Si O O O Si O Si O O O O O O O O Si O O O Si O O O O O O Si O O O Si O O O O Hf Hf Hf O O Hf O Hf O Hf O O Hf O O Hf Hf O O Hf Hf O O Hf Hf O O O O Hf O O Hf O Hf O O Hf O O O O O O O Hf O O O O Hf Hf O O O O O Hf Hf O O O O O O O O Hf Hf O Ce Ac Ac O O O O Ce O O", "tags": "10110101010010101001100110010000001010010001110011011111001011010101111012222222211112211112212111111122111221212121221211121121221112221212222211111111111", "positions_angstrom": [[2.784, 10.39, 11.7], [0.029, 0.477, 6.182], [7.491, 1.697, 13.128], [2.514, 2.224, 9.834], [0.359, 4.674, 5.543], [9.338, 9.879, 13.468], [9.82, 3.483, 7.565], [5.958, 10.714, 16.558], [0.684, 6.24, 7.753], [9.566, 9.389, 11.929], [0.181, 1.954, 5.531], [3.672, 9.9, 7.834], [10.201, 7.697, 10.016], [10.15, 7.222, 5.554], [5.219, 3.481, 9.3], [7.643, 7.976, 5.632], [10.271, 6.28, 9.156], [6.54, 6.491, 7.43], [8.519, 3.264, 5.262], [3.945, 9.992, 10.571], [5.399, 5.065, 13.281], [5.299, 6.483, 8.442], [2.772, 0.63, 7.233], [4.02, 2.855, 10.299], [7.742, 1.634, 9.958], [7.267, 3.893, 7.484], [9.726, 9.904, 8.703], [3.109, 6.903, 11.209], [4.418, 3.445, 7.933], [9.18, 8.419, 6.058], [9.658, 9.838, 5.383], [4.358, 3.107, 6.363], [4.987, 6.878, 5.351], [2.139, 1.494, 8.461], [1.564, 4.547, 10.837], [1.559, 10.446, 6.39], [4.605, 7.133, 11.808], [0.732, 6.16, 6.122], [6.57, 6.749, 5.842], [5.204, 8.009, 9.041], [3.713, 6.039, 6.014], [9.44, 8.628, 7.677], [3.912, 6.239, 7.618], [6.282, 2.235, 9.399], [3.895, 8.98, 9.265], [6.559, 7.506, 13.717], [8.556, 4.02, 8.439], [9.779, 0.637, 7.627], [3.112, 0.179, 13.255], [1.702, 3.724, 12.205], [2.232, 6.563, 5.621], [1.553, 3.469, 9.644], [5.555, 5.114, 9.444], [1.621, 9.271, 11.724], [8.602, 3.0, 9.684], [0.258, 8.944, 10.94], [7.074, 5.351, 5.191], [8.817, 5.601, 8.762], [7.569, 1.557, 11.538], [9.993, 3.36, 5.954], [0.307, 5.424, 10.419], [2.202, 1.295, 11.117], [3.708, 4.437, 5.666], [0.465, 9.971, 9.676], [3.584, 1.677, 6.274], [9.355, 10.903, 16.818], [7.146, 3.866, 5.86], [3.003, 5.35, 10.697], [2.839, 7.836, 9.854], [8.36, 0.172, 9.48], [5.218, 6.722, 13.303], [5.812, 2.971, 5.629], [2.215, 5.865, 16.478], [0.456, 7.053, 22.462], [7.459, 7.053, 22.455], [3.959, 0.434, 20.984], [5.708, 3.099, 22.085], [7.458, 0.436, 20.986], [5.708, 4.569, 20.692], [9.211, 7.098, 20.499], [9.208, 3.098, 22.091], [6.419, 7.793, 16.439], [7.486, 9.756, 17.378], [7.551, 0.86, 18.768], [1.913, 6.645, 14.346], [5.71, 7.097, 20.499], [9.209, 4.57, 20.701], [2.939, 4.022, 16.03], [9.283, 8.569, 14.401], [7.477, 2.996, 16.442], [7.958, 7.23, 15.255], [7.459, 5.684, 20.982], [7.454, 4.246, 22.512], [7.71, 5.297, 14.704], [0.459, 5.686, 20.987], [6.514, 3.765, 14.903], [1.984, 0.355, 16.383], [9.241, 5.973, 16.464], [2.293, 1.204, 18.326], [1.752, 1.215, 14.627], [1.079, 2.929, 15.465], [3.418, 2.386, 14.629], [2.205, 1.85, 20.502], [2.207, 9.822, 20.701], [9.275, 1.76, 18.276], [0.081, 0.286, 14.03], [1.569, 8.436, 15.127], [0.456, 0.436, 20.988], [5.71, 1.846, 20.502], [5.714, 7.165, 18.389], [2.205, 7.101, 20.504], [7.953, 0.218, 13.65], [3.958, 5.685, 20.983], [8.403, 2.864, 13.783], [3.96, 7.051, 22.457], [0.607, 5.869, 18.89], [9.208, 9.821, 20.696], [3.959, 4.244, 22.51], [4.044, 5.859, 18.88], [5.709, 9.819, 20.695], [0.179, 9.244, 16.372], [4.949, 4.078, 16.122], [7.291, 5.734, 18.792], [0.458, 1.804, 22.462], [2.939, 4.842, 14.157], [9.252, 5.524, 18.322], [2.208, 3.098, 22.088], [8.92, 8.378, 16.838], [7.457, 9.495, 22.512], [0.455, 9.496, 22.513], [1.986, 6.931, 12.357], [3.98, 8.097, 17.707], [2.333, 6.932, 18.282], [2.207, 8.349, 22.089], [3.959, 9.493, 22.511], [0.459, 4.246, 22.515], [0.192, 5.619, 14.266], [7.459, 1.804, 22.461], [3.986, 0.518, 18.834], [3.958, 1.802, 22.456], [2.208, 4.571, 20.698], [9.208, 1.85, 20.505], [5.709, 8.347, 22.085], [9.207, 8.348, 22.085], [5.998, 2.225, 13.564], [9.683, 4.12, 15.218], [5.6, 2.35, 18.016], [4.269, 9.248, 15.652], [4.03, 7.2, 14.329], [6.875, 8.685, 18.836], [3.009, 2.879, 17.7], [1.149, 8.521, 17.863], [3.824, 3.505, 12.824], [9.691, 3.645, 17.806], [0.411, 0.807, 18.879]]}, "run_times": ["melt and quench of 2 cells with the learned potential PET-MAD, 64 runs (155 atoms): 1,849 to 4,348 s each on 4 vCPUs (AMD EPYC, Intel Xeon).", "r²SCAN relaxation, 128 runs (155 atoms): 403 to 8,822 s each on 16 vCPUs (AMD EPYC, Intel Xeon).", "HSE06 single point, 4 runs (155 atoms): 722 to 1,228 s each on 16 vCPUs (AMD EPYC, Intel Xeon)."]}